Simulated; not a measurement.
{"formula": "BaAg2F6", "space_group": "C2/c", "property": "orbital make-up of the electronic states", "method": {"name": "r²SCAN, with Löwdin's projections of the states", "program": "our DFT code", "known_error": "In our tests on 61 crystals, our DFT code and VASP agreed within 0.05 eV on a centre and 1 point on a share nine times in ten, but another choice of orbitals often changes a share by 10 to 60% of itself, and typically moves a centre by 0.1 eV, or by 0.3 for an early metal's d and 0.7 for a metal's p."}, "notes": ["Our DFT code projects the states on free atoms' orbitals, made orthogonal by Löwdin's method, and our own script averages over energy, so counts and shares are approximate.", "A shell's centre is the mean energy of the middle 80% of its filled states, over all its element's atoms, and its marks are the means around their 10% and 90% points. Its count includes its share of the bonds, so a formally empty shell has one too.", "What a shell has below the lowest energy that is counted, as in the 2s bands of N, O and F, is left out, so its count can be short.", "Energies are from the valence-band top, and states are counted down to −12 eV, or −17 for Ba 5p. A shell may have gaps between its marks, so its centre is a mean and needn't be a level. Weight in a distant band can pull a mark far out, and the centre too.", "The shares of the highest filled and the lowest empty state are means over any states that are degenerate with them. Those within 0.3 eV can differ, since a flatter band nearby can outweigh that state.", "The rest of the states lies in shells that aren't named, such as most elements' outer s, or in no orbital, as between the atoms. Most metals' empty p shells aren't projected on, so their neighbours' counts and shares take in part of that weight.", "The empty d shell of Ba is projected on for the shares, and not for the counts.", "The d shell of Ba is wide enough to take in part of the neighbours' states, so its weight in the filled states can be too high.", "These states are calculated without spin–orbit coupling, which would split Ba 5p.", "The remaining notes are on the crystal's structure and ground state.", "r²SCAN can choose the wrong magnetic order, or give one to a crystal that really has none."], "caution": "The crystal's structure or ground state is in some doubt; see the notes after the results.", "structure": {"cell": {"a": 13.022, "b": 8.382, "c": 6.137, "beta": 98.61}, "sites": [["Ag", "8f", 0.2295, 0.1507, 0.2666], ["Ba", "4e", 0, 0.7999, 0.25], ["F", "8f", 0.0983, 0.0521, 0.0907], ["F", "8f", 0.148, 0.2557, 0.5079], ["F", "8f", 0.1689, 0.3824, 0.9582]], "relaxed_in": "r²SCAN", "starting_structure": "a calculated one from the Alexandria database"}, "values": {"filled_shells": {"Ag 4d": {"electrons_per_atom": 9.3, "centre_eV": -2.39, "lower_mark_eV": -4.8, "upper_mark_eV": -0.7}, "Ba 5p": {"electrons_per_atom": 5.9, "centre_eV": -9.91, "lower_mark_eV": -10.0, "upper_mark_eV": -8.7}, "F 2p": {"electrons_per_atom": 5.7, "centre_eV": -2.8, "lower_mark_eV": -4.7, "upper_mark_eV": -1.0}}, "shares_within_0.3_eV_of_the_valence_band_top_percent": {"F 2p": 51, "Ag 4d": 46, "Ba 5d": 1, "the rest": 2}, "shares_within_0.3_eV_of_the_conduction_band_bottom_percent": {"Ag 4d": 57, "F 2p": 41, "Ba 5d": 1, "the rest": 2}, "shares_of_the_highest_filled_state_percent": {"F 2p": 53, "Ag 4d": 45, "the rest": 2}, "shares_of_the_lowest_empty_state_percent": {"Ag 4d": 57, "F 2p": 39, "Ba 5d": 1, "the rest": 3}}, "ground_state": {"method": "r²SCAN", "program": "our DFT code", "energy_above_hull_meV_per_atom": 83, "magnetic_order": "antiferromagnetic"}, "notes_on_the_results": {"notes": ["The highest energy at which Ba 5p holds most of the states is −9.78 eV, and the next band begins 4.25 eV above that.", "The remaining notes are on the crystal's structure and ground state.", "Without a U, the gap in r²SCAN of a compound with moments on an open d shell can be several times too narrow."]}, "run_times": {"this_property": ["Our DFT code, r²SCAN single point with density of states, 2 runs (18 atoms, 4×4×4 k-mesh, 576-point k-mesh for the density of states, spin-polarised): 2.5 to 2.6 min each on 16 vCPUs (AMD EPYC).", "Of these, the runs added for the analysis of the shells (methods run: r²SCAN) used 40 vCPU-minutes.", "Of these, the runs added for the analysis of the band edges (methods run: r²SCAN) used 42 vCPU-minutes.", "A calculation may also rest on runs that weren't added for it."]}}